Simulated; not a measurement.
{"material": "amorphous Ge₆S₅₀Te₄₄", "nominal_atomic_percent": {"Ge": 6.0, "S": 50.0, "Te": 44.0}, "how_its_cells_were_made": "A learned potential (a NEP) cooled 6 melts of about 100 atoms (starting temperature 1200 K) at 0.7 K/ps, under 0.3 GPa, and another, PET-MAD, annealed them. VASP, in r²SCAN+rVV10 without spin, then relaxed each glass's atoms and volume at 0 K. The melts were cooled under a load, which was chosen to bring six trial glasses near their measured densities. So fast a quench leaves more disorder than a real glass has, and the composition may really crystallise or unmix.", "cell": "Number 1 of 6. One cell's values scatter about the glass's.", "atoms_in_the_cell": {"Ge": 6, "S": 50, "Te": 44}, "structure": {"method": "A learned potential's quench, last relaxed in r²SCAN+rVV10 by our DFT code.", "cubic_cell_side_angstrom": 14.506, "positions_angstrom": {"Ge": [[11.21, 3.54, 11.5], [9.4, 4.78, 5.87], [12.75, 3.4, 13.95], [12.73, 1.87, 2.26], [10.89, 3.77, 8.2], [11.98, 10.6, 7.87]], "S": [[3.76, 7.47, 13.1], [10.5, 2.83, 6.21], [14.15, 2.04, 0.53], [4.05, 5.49, 10.51], [4.3, 9.18, 4.07], [1.71, 0.6, 7.79], [0.99, 12.92, 5.21], [1.5, 4.31, 4.15], [6.75, 3.59, 9.68], [7.39, 4.89, 4.99], [10.83, 2.39, 13.37], [10.98, 12.33, 6.66], [5.85, 11.05, 7.21], [2.7, 6.42, 11.71], [12.32, 5.02, 0.95], [8.12, 10.09, 9.84], [4.49, 7.84, 2.53], [9.89, 5.31, 11.47], [1.63, 6.78, 8.14], [4.01, 11.15, 1.1], [13.35, 7.3, 5.8], [1.57, 13.26, 1.77], [1.54, 5.48, 1.03], [3.73, 3.09, 14.01], [14.02, 10.12, 7.25], [12.57, 5.96, 4.53], [10.83, 2.18, 9.76], [9.09, 13.61, 13.89], [6.53, 5.35, 12.93], [12.01, 11.47, 9.97], [10.5, 6.21, 4.54], [1.49, 6.0, 3.03], [8.07, 4.51, 13.93], [3.81, 1.45, 10.57], [11.42, 0.12, 1.87], [13.39, 4.02, 11.88], [10.2, 13.42, 8.26], [11.82, 8.73, 2.73], [13.59, 12.8, 4.48], [11.87, 13.47, 9.45], [2.6, 9.8, 6.83], [12.7, 5.08, 8.24], [11.31, 3.64, 2.17], [9.24, 5.28, 8.09], [13.86, 1.76, 4.18], [10.44, 13.24, 12.43], [12.35, 13.82, 13.17], [13.49, 12.16, 13.35], [14.08, 4.09, 7.04], [10.68, 8.84, 7.69]], "Te": [[3.97, 4.95, 0.84], [8.59, 9.97, 13.57], [6.24, 8.7, 1.01], [1.18, 9.93, 10.77], [2.71, 11.16, 3.13], [7.4, 7.38, 6.0], [8.19, 10.07, 7.4], [5.47, 12.31, 10.52], [3.27, 0.33, 1.57], [5.45, 3.35, 7.69], [7.46, 14.37, 6.11], [7.32, 8.07, 10.9], [9.19, 11.79, 1.16], [7.47, 4.11, 1.78], [1.51, 4.36, 8.47], [3.43, 9.62, 9.3], [10.22, 7.89, 14.17], [13.1, 9.6, 4.81], [10.78, 7.14, 10.03], [5.25, 3.4, 11.72], [7.1, 1.28, 12.77], [1.73, 1.42, 11.65], [8.35, 7.32, 2.08], [9.64, 0.65, 3.45], [9.64, 9.51, 3.37], [4.94, 9.42, 12.01], [12.71, 10.86, 0.87], [14.0, 7.22, 13.37], [3.66, 12.69, 12.54], [5.11, 0.62, 7.45], [5.35, 6.97, 7.72], [7.42, 1.34, 1.87], [0.4, 9.28, 0.59], [3.85, 0.98, 4.44], [5.55, 12.99, 1.36], [12.51, 0.22, 5.46], [12.04, 8.74, 12.1], [0.19, 1.6, 9.3], [2.93, 7.51, 6.21], [1.03, 12.69, 7.66], [7.3, 14.47, 10.45], [6.19, 12.14, 5.11], [3.93, 3.66, 4.39], [1.34, 12.74, 11.02]]}}, "density": {"method": "The volume that VASP's r²SCAN+rVV10 gave after the learned potential's quench.", "known_error": "It was about 4% under the measured density in 32 chalcogenide glasses and films.", "g_per_cm3": 4.16}, "thermal_conductivity": {"method": "Calculated by the harmonic theory of Allen and Feldman, in r²SCAN+rVV10 without spin, by our plane-wave PAW DFT code. That relaxed the cell's atoms again at its volume, to 0.003 eV/Å, and found its force constants by perturbation theory, at 300 eV and Γ. They were interpolated to 4×4×4 wavevectors. The long-ranged forces of the Born charges are left out in this cell, and the levels there are smeared by 0.05 eV. A mode's diffusivity sums its couplings to the others by the heat flux, and we gave that sum's delta function a Gaussian's standard deviation of 0.42 meV, which is four spacings of the lower half of the modes. The modes have Bose–Einstein statistics, and the structure is frozen at every temperature. Anharmonicity, the long free paths of sound waves, any electrons' heat and a film's interfaces are left out.", "known_error": "It usually reads low, and it failed its check on changes. For about 35 chalcogenide glasses and films at room temperature, it gave a median of about 0.75 of the measured value, and 0.6 to 1.15 for eight in ten. Most bulk selenides read about 0.7, as did Ge₂Sb₂Te₅, the best-measured film, while one laboratory's films and two Te-rich glasses mostly read high. It followed the changes among bulk Ge–Ga–Se glasses, but among like tellurides it did worse than assuming none. Other temperatures are unchecked, and many such glasses soften or crystallise below 600 K.", "cautions": ["Some of these results are doubtful; see the notes after them."], "at_300_k_w_per_m_k": 0.13, "along_x_y_and_z_at_300_k_w_per_m_k": [0.107, 0.137, 0.146], "by_temperature_w_per_m_k": {"100 K": 0.12, "150 K": 0.126, "200 K": 0.128, "250 K": 0.129, "300 K": 0.13, "400 K": 0.131, "500 K": 0.131, "600 K": 0.131}, "notes_on_the_results": {"cautions": ["In this cell, some interpolated modes away from Γ are imaginary, and are left out.", "Its response to a field was very uneven, or off by over 10% by the program's estimate, so it was run again without the field."]}}, "run_times": ["r²SCAN+rVV10 relaxation, perturbation theory with a field and Allen–Feldman sums in our DFT code (100 atoms): 751 s on 16 vCPUs (AMD EPYC).", "r²SCAN+rVV10 relaxation, perturbation theory and Allen–Feldman sums in our DFT code (100 atoms): 979 s on 16 vCPUs (Intel Xeon)."]}